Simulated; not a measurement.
{"formula": "V4MoSn", "space_group": "P4/mmm", "property": "electric field gradients and quadrupole couplings", "method": {"name": "r²SCAN", "program": "dft", "known_error": "In our tests on 74 crystals, none a known magnet or with a U, 83 quadrupole couplings lay typically 10% from the measured ones, but small ones can be far off, and in four salts with nearly degenerate d orbitals Fe's Mössbauer splittings were mostly 1.6 to 3 times too large."}, "notes": ["The gradients are for atoms at rest. Vzz is the tensor's principal value of largest size. A coupling is the size of eQVzz/h, for the isotope's tabulated quadrupole moment Q (Stone, IAEA, INDC(NDS)-0833, 2021). A site's number counts its element's sites in the structure's order.", "Spin–orbit coupling is left out, which can move the gradients at and beside Sn. In our tests it moved some heavy elements' by next to nothing, and Bi's in Bi₂Se₃ by over half.", "The gradients are those of the magnetic state, whose order, uneven filling of the orbitals or slight distortion can give a site a gradient or an asymmetry that the structure's symmetry forbids. Where it makes a site's atoms differ, the largest is given. An NQR line leaves out the hyperfine field of that order, which would split it.", "The remaining notes are on the crystal's structure and ground state.", "r²SCAN can give a metal moments that are too large, or that the real one lacks, and can choose the wrong order.", "r²SCAN's large moments on V made several metals' volumes over 5% too large in our tests."], "caution": "Some of these results are doubtful; see the notes after them.", "values": {"sites": {"V1": {"Vzz_1e21_V_per_m2": -1.32, "asymmetry": 0.0, "Vzz_axis": "along c (towards a neighbouring Mo)", "isotope": "51V", "quadrupole_coupling_size_MHz": 1.66, "highest_NQR_line_MHz": 0.356}, "V2": {"Vzz_1e21_V_per_m2": 2.33, "asymmetry": 0.0, "Vzz_axis": "along c", "isotope": "51V", "quadrupole_coupling_size_MHz": 2.93, "highest_NQR_line_MHz": 0.628}, "Mo": {"Vzz_1e21_V_per_m2": -4.8, "asymmetry": 0.0, "isotope": "95Mo", "quadrupole_coupling_size_MHz": 2.55, "highest_NQR_line_MHz": 0.766}, "Sn": {"Vzz_1e21_V_per_m2": -10.5, "asymmetry": 0.0}}}, "structure": {"cell": {"a": 3.152, "c": 9.176}, "sites": [["V", "2g", 0, 0, 0.3106], ["V", "2h", 0.5, 0.5, 0.1635], ["Mo", "1a", 0, 0, 0], ["Sn", "1d", 0.5, 0.5, 0.5]], "relaxed_in": "r²SCAN", "starting_structure": "a calculated one from the Open Quantum Materials Database"}, "ground_state": {"method": "r²SCAN", "program": "dft", "energy_above_hull_meV_per_atom": 90, "magnetic_order": "antiferromagnetic"}, "notes_on_the_results": {"notes": ["By Löwdin's projections, V1's d orbitals hold 4.00 electrons, and dxy + dx²−y² − (dxz + dyz)/2 − dz² is −0.07, with z along the axis of Vzz; V2's d orbitals hold 3.96 electrons, and dxy + dx²−y² − (dxz + dyz)/2 − dz² is +0.03, with z along the axis of Vzz. These counts move charge from anions to cations, so they compare only between sites with like neighbours, and to about 0.03 electron. A positive imbalance makes Vzz more positive, but uneven p orbitals, which aren't counted, often outweigh it.", "At Mo and Sn, a coarser mesh of k-points may change the gradient by up to a quarter, or by 0.04 × 10²¹ V/m² where it is small."]}, "run_times": {"this_property": ["r²SCAN single point with electric field gradients, 2 runs (12 atoms, spin-polarised): 20 s (486 k-points) and 27 s (980 k-points) on 16 vCPUs (AMD EPYC).", "r²SCAN single point (12 atoms, 486 k-points, spin-polarised): 24 s on 16 vCPUs (AMD EPYC).", "Together these used 19 vCPU-minutes."]}}